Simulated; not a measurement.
{"formula": "AgFe(CO3)2", "space_group": "R-3", "property": "phonon spectrum", "method": {"name": "harmonic phonons by finite displacements in r²SCAN+U", "program": "The DFT code for the forces and phonopy 4.13 for the interpolation, with our own scripts for the force constants and sums", "known_error": "In our tests of r²SCAN on magnetic insulators, mostly with a U, the highest optical frequency at Γ, without any longitudinal shift, was typically 1% from the measured one and at worst 35% (17 crystals), and the entropy, which lacks the spins' part, up to 22% too low (4)."}, "notes": ["The force constants are from frozen waves at 8 distinct wavevectors, on a superlattice that is at least 9 Å across.", "Its magnetic state has less symmetry than its space group, as has any distortion that comes with it, which can split modes, and where it makes two kinds of one named point, the softer is listed.", "The LO–TO splitting is from Born charges and ε∞ found by perturbation theory with PBEsol+U, on the crystal as relaxed in PBEsol+U, with a U of 3.5 eV on Fe, so the longitudinal modes and the highest frequency are less sure than the rest.", "The optical frequencies at Γ are without the shift of the longitudinal modes.", "On a superlattice under 10 Å across the displacements may be off by 5% or more, since it has few of the long waves on which they rest.", "The sums over the modes are given whether or not the crystal survives to each temperature, and leave out anharmonicity, thermal expansion and the spins' part.", "An instability between the calculated wavevectors could be missed, as could a weak one to a uniform strain.", "The Debye temperature is that of a Debye spectrum with the same mean frequency, and can lie far from the usual one, which rests on the sound waves.", "The dispersion's lines are in the reciprocal axes of the conventional cell, and run from Γ up to the wave that doubles the primitive cell. A point with * is interpolated, which is least sure for the lowest branches, and can make a real mode imaginary. At ζ = 0 the longitudinal modes have their shift for that direction. On a superlattice under 10 Å across, a low mode with * can be off by half or more, as one was in our test of HfVGe. The moments make some equivalent directions unlike. Each line is only one of those, and its indices don't say which.", "Wavevectors q are in the reciprocal axes of the conventional cell.", "The remaining notes are on the crystal's structure and ground state.", "A non-collinear magnetic order, of which none was calculated, may be lower.", "In our tests on oxides, the gap in r²SCAN with a U missed measured ones by 0.5 eV on average, and was about as often too wide as too narrow.", "r²SCAN+U can choose the wrong magnetic order, or give one to a crystal that really has none."], "structure": {"cell": {"a": 4.797, "c": 16.345}, "sites": [["Ag", "3a", 0, 0, 0], ["Fe", "3b", 0, 0, 0.5], ["C", "6c", 0, 0, 0.2366], ["O", "18f", 0.0418, 0.2861, 0.2378]], "relaxed_in": "r²SCAN+U (U = 2.5 eV on Fe)", "starting_structure": "a calculated one from the Alexandria database"}, "values": {"has_imaginary_modes": false, "highest_frequency_cm-1": 1519, "optical_frequencies_at_gamma_cm-1": [100, 100, 110, 172, 172, 207, 209, 224, 228, 295, 296, 311, 312, 354, 363, 698, 699, 708, 709, 828, 835, 1109, 1112, 1379, 1380, 1391, 1392], "highest_longitudinal_frequency_at_gamma_cm-1": 1503, "frequencies_at_zone_boundary_cm-1": {"q = (0, 0, 3/2)": [56, 57, 74, 74, 106, 108, 172, 172, 210, 213, 223, 228, 297, 297, 311, 312, 359, 407, 700, 701, 706, 707, 837, 839, 1111, 1112, 1384, 1385, 1386, 1387], "q = (0, 1/2, 1)": [64, 75, 85, 106, 146, 158, 179, 196, 221, 225, 226, 244, 260, 298, 329, 345, 360, 365, 689, 695, 703, 710, 831, 833, 1103, 1105, 1384, 1399, 1417, 1513], "q = (1/2, 0, 1/2)": [75, 86, 90, 91, 124, 159, 198, 200, 212, 216, 228, 245, 282, 285, 320, 332, 365, 369, 689, 695, 706, 709, 832, 832, 1103, 1105, 1392, 1401, 1423, 1513]}, "dispersion_cm-1": {"(ζ, 0, 0)": {"ζ = 0": [0, 0, 0, 100, 103, 110, 172, 172, 207, 224, 226, 227, 295, 296, 311, 353, 363, 389, 698, 699, 709, 712, 828, 835, 1109, 1112, 1379, 1391, 1392, 1503], "ζ = 3/4*": [57, 66, 81, 103, 115, 164, 172, 191, 204, 217, 225, 240, 283, 292, 321, 350, 358, 367, 693, 700, 703, 710, 833, 835, 1103, 1108, 1381, 1403, 1411, 1463], "ζ = 3/2": [64, 75, 85, 106, 146, 158, 179, 196, 221, 225, 226, 244, 260, 298, 329, 345, 360, 365, 689, 695, 703, 710, 831, 833, 1103, 1105, 1384, 1399, 1417, 1513]}, "(ζ, ζ, 0)": {"ζ = 0": [0, 0, 0, 100, 103, 110, 172, 172, 208, 224, 225, 227, 295, 296, 311, 353, 363, 389, 698, 699, 708, 712, 828, 835, 1109, 1112, 1379, 1391, 1392, 1503], "ζ = 1/3*": [76, 78, 86, 119, 164, 165, 199, 203, 211, 213, 222, 239, 280, 288, 309, 351, 354, 363, 692, 697, 697, 709, 832, 832, 1104, 1104, 1388, 1411, 1434, 1500], "ζ = 1/2": [64, 75, 85, 106, 146, 157, 180, 197, 220, 224, 228, 244, 260, 298, 329, 346, 360, 365, 688, 694, 704, 710, 831, 833, 1103, 1105, 1384, 1399, 1418, 1515]}, "(0, 0, ζ)": {"ζ = 0": [0, 0, 0, 100, 100, 126, 172, 172, 207, 209, 226, 227, 295, 296, 311, 312, 363, 397, 698, 699, 708, 709, 835, 836, 1110, 1112, 1379, 1380, 1391, 1392], "ζ = 3/4*": [33, 33, 63, 91, 91, 124, 172, 172, 209, 211, 224, 229, 296, 297, 311, 312, 361, 403, 699, 700, 707, 708, 836, 838, 1110, 1112, 1381, 1381, 1389, 1390], "ζ = 3/2": [56, 57, 74, 74, 106, 108, 172, 172, 210, 213, 223, 228, 297, 297, 311, 312, 359, 407, 700, 701, 706, 707, 837, 839, 1111, 1112, 1384, 1385, 1386, 1387]}}, "density_of_states": {"bin_width_cm-1": 100, "percent_of_modes": [11, 15, 20, 13, 0, 0, 7, 7, 7, 0, 0, 7, 0, 5, 6, 2]}, "mean_frequency_cm-1": 540, "mean_frequency_by_element_cm-1": {"Ag": 85, "Fe": 236, "C": 992, "O": 517}, "debye_temperature_of_the_mean_frequency_K": 1037, "widest_gap_cm-1": 281, "branch_groups": [{"branches": 12, "range_cm-1": [0, 246], "kinetic_energy_percent": {"O": 53, "Ag": 25, "Fe": 16}}, {"branches": 2, "range_cm-1": [260, 299], "kinetic_energy_percent": {"O": 86}}, {"branches": 4, "range_cm-1": [307, 407], "kinetic_energy_percent": {"O": 69, "Fe": 23}}, {"branches": 4, "range_cm-1": [688, 712], "kinetic_energy_percent": {"O": 91}}, {"branches": 2, "range_cm-1": [828, 839], "kinetic_energy_percent": {"C": 77, "O": 23}}, {"branches": 2, "range_cm-1": [1102, 1112], "kinetic_energy_percent": {"O": 100}}, {"branches": 4, "range_cm-1": [1376, 1519], "kinetic_energy_percent": {"C": 73, "O": 27}}], "zero_point_energy_meV_per_atom": 100.5, "vibrational_free_energy_meV_per_atom": {"50 K": 100, "100 K": 99, "200 K": 89, "298 K": 74, "600 K": -4, "1000 K": -157}, "vibrational_entropy_J_per_K_mol_atoms": {"50 K": 1.6, "100 K": 5.2, "200 K": 12.3, "298 K": 18.0, "600 K": 30.9, "1000 K": 42.1}, "isochoric_heat_capacity_J_per_K_mol_atoms": {"50 K": 3.1, "100 K": 7.6, "200 K": 12.8, "298 K": 15.8, "600 K": 20.8, "1000 K": 23.1}, "isochoric_specific_heat_at_298_K_J_per_g_K": 0.557, "mean_on_site_force_constant_N_per_m": {"Ag": 55, "Fe": 233, "C": 852, "O": 389}, "rms_displacement_along_one_axis_at_298_K_Å": {"Ag": 0.109, "Fe": 0.081, "C": 0.083, "O": 0.099}, "rms_displacement_along_one_axis_at_0_K_Å": {"Ag": 0.045, "Fe": 0.041, "C": 0.051, "O": 0.06}, "rms_displacement_by_axis_at_298_K_Å": {"Ag": {"c": 0.105, "perpendicular to c": 0.111}, "Fe": {"c": 0.096, "perpendicular to c": 0.072}, "C": {"c": 0.095, "perpendicular to c": 0.076}, "O": {"c": 0.119, "perpendicular to c": 0.087}}}, "ground_state": {"method": "r²SCAN+U", "program": "dft", "energy_above_hull_meV_per_atom": 0, "magnetic_order": "antiferromagnetic"}, "notes_on_the_results": {"notes": ["The zone's boundary is listed only where a wave doubles the cell. The softest mode there has 54% of its kinetic energy on O, 33% on Fe and 13% on C, and moves the atoms mostly perpendicular to c.", "The forces are those of its calculated antiferromagnetic order at 0 K."]}, "run_times": {"this_property": ["r²SCAN+U single point, 153 runs (spin-polarised): from 13 s (20 atoms, 128 k-points) to 41 s (40 atoms, 4×4×4 k-mesh) on 16 vCPUs (AMD EPYC), summing to 71 min.", "PBEsol+U single point (20 atoms, 48 k-points, spin-polarised): 17 s on 4 vCPUs (AMD EPYC).", "PBEsol+U single point (20 atoms, 192 k-points, spin-polarised): 14 s on 16 vCPUs (AMD EPYC).", "PBEsol+U relaxation (20 atoms, 48 k-points, spin-polarised, 7 steps): 13 s on 16 vCPUs (AMD EPYC).", "PBEsol+U single point with band energies, 2 runs (20 atoms, 192 k-points, spin-polarised): 25 s (bands at 98 k-points) and 28 s (bands at 186 k-points) on 16 vCPUs (AMD EPYC).", "PBEsol+U DFPT permittivity and Born charges with their ground state (20 atoms, 120 k-points, further k-points of its own for the field's response, spin-polarised): 1.8 min on 16 vCPUs (AMD EPYC).", "phonopy, phonon spectrum and thermal properties from given force constants (10 atoms): 6 s on 4 vCPUs (Intel Xeon).", "phonopy, phonon density of states from given force constants (10 atoms): 4 s on 4 vCPUs (Intel Xeon).", "phonopy, phonon dispersion from given force constants (10 atoms): 1 s on 4 vCPUs (Intel Xeon).", "Together these used 20 vCPU-hours."]}}